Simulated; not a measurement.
{"formula": "BaCu2Si3", "space_group": "Cmcm", "property": "Bader charges", "method": {"name": "r²SCAN, with Bader's analysis of the density", "program": "our DFT code", "known_error": "In our tests on over 100 crystals, our DFT code's and VASP's mean charges of an element differed by 0.01 e in the median, and by about 0.3 e at most, in perchlorates, where our DFT code's match a calculation with all the electrons."}, "notes": ["Sites are numbered by element in the order of the structure's list, and are given only where an element's atoms differ by 0.05 e or more.", "A Bader charge is not an oxidation state: in a salt it's usually smaller, and in an alloy it also counts how the atoms share the space.", "Our own script averages the atoms' charges, and gives any maximum of the density on a bond between two like atoms of a non-metal or metalloid to those atoms.", "Electrons between the atoms, as in an electride, count as an atom's unless the density has a maximum there."], "values": {"mean_charges_e": {"Ba": 1.25, "Cu": -0.19, "Si": -0.29}, "charges_of_unlike_sites_e": {"Si1": -0.22, "Si2": -0.32}, "mean_basin_volumes_Å3": {"Ba": 23.8, "Cu": 15.6, "Si": 19.7}}, "structure": {"cell": {"a": 7.691, "b": 9.656, "c": 6.142}, "sites": [["Ba", "4c", 0, 0.1976, 0.25], ["Cu", "8e", 0.3371, 0, 0], ["Si", "4c", 0, 0.6527, 0.25], ["Si", "8g", 0.1491, 0.8842, 0.25]], "relaxed_in": "r²SCAN", "starting_structure": "a calculated one from the Alexandria database"}, "ground_state": {"method": "r²SCAN", "program": "our DFT code", "energy_above_hull_meV_per_atom": 82, "magnetic_order": "none"}, "run_times": {"this_property": ["Our DFT code, r²SCAN single point with Bader charges (12 atoms, 384 k-points): 43 s on 4 vCPUs (AMD EPYC)."]}}